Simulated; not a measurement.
{"formula": "CdBeSe2", "space_group": "Pmc2_1", "property": "Pockels effect", "method": {"name": "r²SCAN perturbation theory for χ⁽²⁾, the Raman tensors, the Born charges and the vibrations at Γ, in a clamped cell at 0 K and at low optical frequency", "program": "The DFT code, with our own scripts for combining those by Veithen, Gonze and Ghosez's formula", "known_error": "In our tests on ten bulk crystals with gaps over 1.5 eV in r²SCAN, a main entry was typically 16% from the measured one and 0.6 to 1.3 times it, but three or four times off against films of AlN and GaN, and other entries were rougher."}, "notes": ["r is in Voigt's notation, with x, y and z along a, b and c. Symmetry gives the entries that aren't listed, and all change sign in the inverted crystal.", "Each largest value is over all polarisations of the light and directions of the field. The field's sense, which isn't given, is the one that makes r positive, and its parts' signs follow that.", "A field E changes the refractive index n by −n³rE/2.", "The remaining notes are on the crystal's structure and ground state.", "The gap in r²SCAN is typically 20 to 30% too narrow, by our tests."], "values": {"largest_r_pm_per_V": 2.34, "largest_n3r_pm_per_V": 35.8, "largest_n3r_over_the_permittivity_along_the_field_pm_per_V": 3.77, "of_the_largest_r": {"light_polarised": "along c", "field": "along c", "electrons_part_pm_per_V": 2.14, "ions_part_pm_per_V": 0.2, "clamped_permittivity_along_the_field": 9.5, "vibrations_that_give_most": [{"frequency_cm-1": 112, "part_pm_per_V": 0.94, "kinetic_energy": "59% on Se and 35% on Cd"}, {"frequency_cm-1": 179, "part_pm_per_V": -0.33, "kinetic_energy": "63% on Se and 36% on Cd"}, {"frequency_cm-1": 468, "part_pm_per_V": -0.24, "kinetic_energy": "97% on Be"}]}, "r_pm_per_V": {"r33": -2.34, "r23": 1.61, "r42": 1.2, "r51": 0.81, "r13": 0.28}, "electrons_parts_pm_per_V": {"r33": -2.14, "r23": 1.12, "r42": 1.13, "r51": 0.37, "r13": 0.39}, "ions_parts_pm_per_V": {"r33": -0.2, "r23": 0.49, "r42": 0.07, "r51": 0.45, "r13": -0.11}, "refractive_indices_for_light_polarised": {"along a": 2.417, "along b": 2.496, "along c": 2.483}}, "structure": {"cell": {"a": 3.898, "b": 7.02, "c": 6.548}, "sites": [["Cd", "2a", 0, 0.1741, 0], ["Be", "2b", 0.5, 0.3448, 0.4937], ["Se", "2a", 0, 0.1921, 0.4025], ["Se", "2b", 0.5, 0.3738, 0.8363]], "relaxed_in": "r²SCAN", "starting_structure": "a calculated one from the Alexandria database"}, "ground_state": {"method": "r²SCAN", "program": "dft", "energy_above_hull_meV_per_atom": 53, "magnetic_order": "none"}, "notes_on_the_results": {"notes": ["The electrons' response keeps r²SCAN's own gap, which is about 2.1 eV on its k-mesh, though a mesh can miss the band edges. The cell is clamped, as above its acoustic resonances, so the part that a piezoelectric strain adds is left out.", "The product n³r is largest for about the same light and field as r.", "The ratio of n³r to the clamped permittivity along the field is largest for about the same light and field as r."]}, "run_times": {"this_property": ["r²SCAN DFPT Raman tensors and χ⁽²⁾ with their ground state (8 atoms, 96 k-points, 462-point k-mesh for the density and further k-points of its own for the field's response): 7.7 min on 16 vCPUs (Intel Xeon).", "r²SCAN DFPT Γ-point phonons, permittivity and Born charges with their ground state (8 atoms, 90 k-points, further k-points of its own for the field's response): 65 s on 16 vCPUs (Intel Xeon).", "Together these used 2.3 vCPU-hours."]}}